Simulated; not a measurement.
{"formula": "CuGeAsS", "space_group": "R3m", "property": "surface energy and work function", "of": {"face": "(0 1 -1 2)", "terminations": ["AsS, with Ge at 0.71 Å beneath it as cut", "Cu, with Ge at 0.11 Å beneath it as cut"]}, "method": {"name": "r²SCAN on a slab", "program": "dft", "known_error": "In our r²SCAN tests, work functions were 0.2 eV too low on average and up to 0.7 (37 faces of 16 crystals), and five elements' mean surface energies within 21% of measurement; compounds' are untested."}, "notes": ["The surface stress is rough: in our test on one face of a metal, it went from 0.8 to 1.9 N/m with the mesh and the thickness.", "The cut breaks 3.9 Cu–S (2.29 Å) and 3.9 Ge–As (2.47 Å) bonds per nm², for the two new faces together.", "The slab's two sides differ, so its energy and stress are their means, and any pair of numbers is in the order of the terminations.", "The slab is bare and stoichiometric. A learned potential (PET-OMat) chose its cut and starting positions, from which r²SCAN relaxed it, with its middle held. A reconstruction may have been missed, and no other thickness was tried.", "The remaining notes are on the crystal's structure and ground state.", "r²SCAN puts Cu's and Ag's filled d levels too high, so such a compound's gap is typically 0.6 to 1.1 eV too narrow, and can close."], "structure": {"cell": {"a": 3.843, "c": 18.811}, "sites": [["Cu", "3a", 0, 0, 0], ["Ge", "3a", 0, 0, 0.4823], ["As", "3a", 0, 0, 0.8728], ["S", "3a", 0, 0, 0.3642]], "relaxed_in": "r²SCAN", "starting_structure": "a calculated one from the Alexandria database", "slab": {"atoms": 20, "thickness_A": 15.7, "surface_cell": {"a": 3.84, "b": 6.65, "gamma": 90.0}}}, "values": {"mean_surface_energy_J_per_m2": 0.65, "work_function_eV": [5.93, 5.07], "mean_tensile_surface_stress_averaged_over_directions_N_per_m": 1.0, "outer_atoms_move_out_from_slab_middle_A": [{"S": -0.12, "As": 0.16}, {"Cu": -0.68}]}, "ground_state": {"method": "r²SCAN", "program": "dft", "energy_above_hull_meV_per_atom": 0, "magnetic_order": "none"}, "run_times": {"this_property": ["The learned potential PET-OMat, first guess at the structure, which DFT may not use (4 atoms): 10 s on 4 vCPUs (AMD EPYC).", "The learned potential PET-OMat, screening and relaxations of candidate slabs, 3 runs (at most 112 atoms): from 50 s (1 face) to 83 s (12 faces) on 16 vCPUs, summing to 3.1 min.", "r²SCAN relaxation in a fixed cell (8 atoms, 100 k-points, cell with vacuum, 5 steps): 22 s on 4 vCPUs (AMD EPYC).", "r²SCAN relaxation in a fixed cell, 4 runs (cell with vacuum): from 45 s (20 atoms, 60 k-points, 5 steps) to 4.8 min (40 atoms, 30 k-points, 8 steps) on 16 vCPUs (AMD EPYC), summing to 11 min.", "r²SCAN single point, 4 runs: from 33 s (8 atoms, 225 k-points, cell with vacuum) to 2.9 min (4 atoms, 2,835 k-points) on 4 vCPUs, summing to 7.0 min.", "r²SCAN single point, 5 runs: from 43 s (20 atoms, 135 k-points, cell with vacuum) to 2.4 min (40 atoms, 72 k-points, cell with vacuum) on 16 vCPUs (AMD EPYC), summing to 6.9 min.", "Together these used 6.0 vCPU-hours.", "These runs were for 5 cuts of its faces together."]}}